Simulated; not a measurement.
{"formula": "MnIn2PaO6", "space_group": "R3", "property": "band gap", "method": {"name": "HSE06, without phonons or spin–orbit coupling", "program": "dft", "known_error": "We have no test on such magnets, and in our tests on four magnetic dioxides of actinides HSE06 missed the measured gap by 0.3 eV on average."}, "notes": ["The least direct gap is taken within one spin.", "HSE06's band edges were sought on its k-mesh, at points where the ground state's bands lie at or near their edges, and where its own levels pointed to a narrower gap. So a place that symmetry doesn't fix is usually taken from those bands, and is only rough.", "HSE06 can hold up moments and open a false gap in a compound that is really a metal, as many with one d electron or a mixed valence are.", "HSE06 with spin–orbit coupling isn't set up here for magnets.", "Spin–orbit coupling, which is left out, splits a partly filled f shell, and may change this gap markedly.", "Coordinates of k are in the reciprocal axes of the conventional cell.", "The remaining notes are on the crystal's structure and ground state.", "Few compounds of Pa have been made, so a missing competing phase is likelier than usual.", "A partly filled 5f shell has several states in r²SCAN, and a calculation can end in one that is up to 0.1 eV per atom above the lowest, with another gap and another ranking of the magnetic orders.", "r²SCAN puts the filled 5f levels of protactinium too high and the empty ones too low, which can close a gap, and then makes its magnetic order unreliable.", "r²SCAN+U can choose the wrong magnetic order, or give one to a crystal that really has none."], "caution": "The crystal's structure or ground state is in some doubt; see the notes after the results.", "structure": {"cell": {"a": 5.632, "c": 14.742}, "sites": [["Mn", "3a", 0, 0, 0], ["In", "3a", 0, 0, 0.2159], ["In", "3a", 0, 0, 0.7149], ["Pa", "3a", 0, 0, 0.4992], ["O", "9b", -0.0056, 0.7007, 0.6084], ["O", "9b", -0.0169, 0.2846, 0.1086]], "relaxed_in": "r²SCAN+U (U = 1.7 eV on Mn)", "starting_structure": "a calculated one from the Alexandria database"}, "values": {"band_gap_eV": 0.07, "gap_type": "indirect", "valence_top_at": "near k = (0.28, 0.3, 1.08)", "conduction_bottom_at": "Γ", "least_direct_gap_eV": 0.2, "least_direct_gap_at": "Γ", "band_gap_with_spin_orbit_eV": null, "sizes_of_the_largest_moments_within_atomic_spheres_μB": {"Mn": 4.29, "Pa": 0.77}}, "ground_state": {"method": "r²SCAN+U", "program": "dft", "energy_above_hull_meV_per_atom": 192, "band_gap_eV": 0.0, "band_gap_with_spin_orbit_eV": 0.0, "magnetic_order": "ferromagnetic", "kind_of_order_is_decided_in_this_method": false}, "notes_on_the_results": {"notes": ["Both edges belong to the majority spin.", "The remaining notes are on the crystal's structure and ground state.", "The ground state's moments on protactinium are the spins alone, without the orbital moments that spin–orbit coupling brings. The real moments on protactinium, and their order, may be quite different, or they may vanish.", "The magnetic order is undecided, since the lowest states are too close to rank with confidence.", "The crystal comes out as a metal with its U, which suits insulators: a U favours moments, and an order of charges or orbitals that would open a gap can be missed."]}, "run_times": {"this_property": ["HSE06 single point with band energies, 3 runs (10 atoms, 5×5×5 k-mesh, spin-polarised): from 3.2 min (bands at 3 k-points) to 7.2 min (bands at 9 k-points) on 16 vCPUs (Intel Xeon), summing to 17 min.", "PBEsol+U single point, 2 runs (10 atoms, 25 k-points, spin-polarised): 9 to 14 s each on 4 vCPUs (Intel Xeon).", "PBEsol+U search for the lowest filling of the orbitals (10 atoms, 25 k-points, spin-polarised, light settings): 13 s on 4 vCPUs (Intel Xeon).", "Together these used 4.5 vCPU-hours."]}}